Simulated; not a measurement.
{"formula": "FeI3Br4", "space_group": "Imm2", "property": "refractive index and optical absorption", "method": {"name": "r²SCAN+U+rVV10 by independent particles, moved to HSE06's gap, without excitons, local fields, phonons or spin–orbit coupling", "program": "dft", "known_error": "We have no test on magnets, and in our tests on 54 other crystals with direct gaps over 1.2 eV, it missed the refractive index measured below the gap by 3% on average."}, "notes": ["In a magnet one shift for all transitions is crude, and those within an ion's own shell, which colour many such crystals, are missing. Local fields would lower the index and the absorption most for light polarised perpendicular to its chains. If p, d or f levels of I form a band edge, spin–orbit coupling mixes them, which can brighten a weak or forbidden transition, though not one that parity forbids, and can shrink the spread between polarisations.", "Spin–orbit coupling, which is left out, narrows the band gap by an estimated 0.10 eV, and may move the onsets by as much.", "The onsets share the error of HSE06's gap. In our tests on 44 magnetic insulators of 3d metals, HSE06 missed the measured gap, mostly an edge of absorption, by 0.7 eV on average, and was usually too wide.", "The remaining notes are on the crystal's structure and ground state.", "In our tests on five chlorides and bromides, the gap in r²SCAN with a U was up to 1.5 eV too narrow.", "With spin–orbit coupling a gap in r²SCAN+U+rVV10 is usually too narrow, so it needn't be nearer the real one than the gap without.", "r²SCAN+U+rVV10 can choose the wrong magnetic order, or give one to a crystal that really has none."], "caution": "Some of these results are doubtful; see the notes after them.", "structure": {"cell": {"a": 9.115, "b": 10.868, "c": 6.445}, "sites": [["Fe", "2a", 0, 0, 0], ["I", "2b", 0, 0.5, 0.1053], ["I", "4d", 0, 0.3126, 0.3946], ["Br", "4c", 0.2059, 0, 0.2099], ["Br", "4d", 0, 0.1854, 0.7984]], "relaxed_in": "r²SCAN+U+rVV10 (U = 2.5 eV on Fe)", "starting_structure": "a calculated one from the Alexandria database"}, "values": {"refractive_index_at_long_wavelengths": 2.26, "electronic_permittivity": 5.09, "refractive_index_at_589_nm": 2.72, "refractive_index_at_589_nm_by_polarisation": {"along a": 2.04, "along b": 3.05, "along c": 2.95}, "birefringence_at_long_wavelengths": 0.576, "birefringence_at_589_nm": 1.01, "abbe_number": null, "onset_of_direct_absorption_at_1_per_μm_eV": 2.03, "onset_above_band_gap_eV": 0.25, "onset_of_direct_absorption_at_10_per_μm_eV": 2.34, "direct_absorption_at_589_nm_per_μm": 1.2, "efficiency_of_an_ideal_solar_cell_0.5_μm_thick_by_direct_absorption_percent": 19.5}, "ground_state": {"method": "r²SCAN+U+rVV10", "program": "dft", "energy_above_hull_meV_per_atom": 132, "magnetic_order": "antiferromagnetic"}, "notes_on_the_results": {"notes": ["Every transition is moved up by 0.71 eV, which makes the least direct gap 1.81 eV, as in HSE06. The band gap in HSE06 is 1.78 eV, and without phonons nothing is absorbed between the two.", "The transition across r²SCAN+U+rVV10's least direct gap is forbidden or nearly so: its Kane energy 2|p|²/m is under 0.01 eV. The first transition at that point whose mean Kane energy is 1 eV or more lies 1.74 eV higher.", "Some polarisation reaches 1 per μm at 1.93 eV, and at 2.17 eV all of them do, a spread of 0.24 eV. By axis, it is first reached at 1.93 eV along a, 2.15 eV along b and 2.03 eV along c.", "Up to 9 eV, the mean ε₂, smoothed by 0.1 eV, has peaks of 6.8 at 3.7 eV and 0.88 at 6.3 eV.", "Light of 589 nm lies above the direct gap, so the index there is the real part of a complex one, which we haven't tested and which can change fast with the wavelength. The mean index rises by 0.3761 from 656 to 486 nm, for an Abbe number of 4.6, which doesn't count, since the crystal absorbs at or near those wavelengths.", "Sunlight (AM1.5G) offers 20.2 mA/cm² above the band gap of 1.78 eV, of which a film 500 nm thick on a mirror, with no reflection at its front, absorbs 14.4. With only the radiative loss of a perfect absorber with that gap, a film's efficiency would be 19.5%."]}, "run_times": {"this_property": ["HSE06 single point with band energies (16 atoms, 18 k-points, bands at 7 k-points, spin-polarised): 83 s on 32 vCPUs (Intel Xeon).", "r²SCAN+U+rVV10 single point with independent-particle optics (16 atoms, 72 k-points, 36-point k-mesh for the optics, 212 bands, k·p interpolation between the k-points, spin-polarised): 2.6 min on 16 vCPUs (Intel Xeon).", "r²SCAN+U+rVV10 single point with independent-particle optics (16 atoms, 72 k-points, 1 k-point for the optics, 39 empty bands, spin-polarised): 1.9 min on 16 vCPUs (Intel Xeon).", "Together these used 1.9 vCPU-hours."]}}